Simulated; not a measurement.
{"material": "amorphous SiO₂/largely crystalline HfO₂ with an oxide layer of C, at 10.9×10¹⁴ cations/cm²", "family": "thinner and thicker dipole layers between amorphous silica and largely crystalline hafnia", "design": {"dopant": "C", "codopant": null, "share": 50, "cations": 12}, "added_cations_1e14_per_cm2": {"C": 10.88}, "method": "Learned potentials made this structure. NEP89 quenched the two films, and PET-MAD relaxed them, and then, with every mass set to 25 u, melted the middle of the stack at 5000 K, held it at 3200 K for 4.5 ps, cooled it to 1400 K in 9 ps and then to 100 K, and relaxed it. r²SCAN at 500 eV (PAW, Γ point, dipole correction) then relaxed it for up to 12 steps, towards 0.12 eV/Å. Atoms tagged 0 stayed where the potentials put them, and those tagged 2 moved as one body. The undoped stacks' and crystalline oxides' values were calculated beforehand in the DFT code, with the same PAW files. A threshold shift is the vacuum step of a blank, which is the same stack with a layer of HfO₂, less this stack's. In trials with C alone, at eight cations a cell, no chain of bonds joined the silica to the hafnia in 12 of 16 cells. The shift of such a cell is that of two separate faces with the oxide between them, and not of a bonded gate stack. About half of the carbon was free CO₂. The blank's layer has as many cations as this one. What HSE06 adds to the blank is taken from a blank with eight. No cell was tested for whether bonds still join the silica to the hafnia.", "check_against_measurements": "At this dose the method failed its check. With La, Al and Y, mean shifts from the blank were 0.37 V off, where predicting no shift gives 0.29, though the three came out in the measured order. From the stack with no layer, which wasn't the check's zero, they were 0.20 V off. The measured values were interpolated or scaled from other doses, and the other elements and quantities are unchecked at this one. No measured shift was compared for C.", "limits": "There is no silicon channel, gate metal or fixed charge, and the layer was put at the interface by hand. The potentials have no explicit long-range electrostatics. PET-MAD's energies favour large dipoles more than r²SCAN's do, so it probably exaggerates differences between layers. The slab's free faces can set its gap. The melt's height is fixed by an assumed volume for each oxide, which the added thickness mostly repeats.", "note": "This is one small glass. Its step scatters from glass to glass by 0.6 to 1.2 V, depending on the layer, so only the mean of many is a prediction. A state's shares are as the DFT code divides it among the atoms, and another division would give other shares.", "zero_of_the_shifts": "The blank only adds HfO₂ to HfO₂, which should shift nothing, yet its vacuum step lies 0.41 ± 0.05 V from that of the stack with no layer, for an unknown cause. So the zero of these shifts is unsure by about that much, and those from the blank were mostly more negative than the measured ones.", "left_out_of_the_mean_because": "the gap was under 0.2 eV", "r2SCAN": {"vacuum_step_hafnia_less_silica_eV": -0.707, "slab_gap_eV": 0.02, "highest_filled_state_shares": {"O": 0.96, "Si": 0.0, "Hf": 0.04, "C": 0.0}, "lowest_empty_state_shares": {"O": 0.97, "Si": 0.0, "Hf": 0.02, "C": 0.01}, "threshold_shift_V": -0.692, "largest_force_left_eV_per_angstrom": 0.881, "dopants": {"C": {"effective_coordination_number": 2.0, "oxygen_bond_angstrom": 1.165, "share_of_its_oxygens_on_Si": 0.0, "share_of_its_oxygens_on_Hf": 0.17}}, "Si_O_Si_bridges": 48, "oxygens_on_one_Si": 0, "O_O_bonds": 0}, "structure_from_the_learned_potentials": {"cell_angstrom": [10.5, 10.5, 32.0], "elements": "O Si O O O Si Si Si Si O O Si O O Si O O Si O O O Si O O O O O Si Si Si O O O O O Si O Si O Si O O O Si Si O O O Si Si O O Si O Si O O O O O O Si O O Si O O O O O O Si Hf O O Hf O Hf O Hf O O Hf O Hf O O O O O Hf Hf Hf O O Hf O O O Hf O Hf O Hf O O O O Hf Hf Hf Hf O Hf O O O Hf O O O O O Hf O Hf O O O O Hf O O O O Hf O O O O O Hf O O O O O O O O C C O O C C O C C C O O O O C O O O C O O C O O O O O O C C", "tags": "000101101000011110101101111000110100010111000001100111101000011001010111222211211122221111112221221122221111221112222112212122111112211121222211111111111111111111111111111111111111", "positions_angstrom": [[9.705, 2.914, 5.175], [5.353, 4.503, 6.586], [2.316, 9.972, 5.7], [6.146, 3.689, 10.46], [0.91, 6.389, 7.516], [9.213, 6.26, 11.717], [5.271, 10.451, 11.581], [0.956, 6.766, 5.916], [1.62, 7.044, 11.535], [6.154, 0.969, 7.781], [7.594, 1.298, 5.613], [10.492, 2.656, 8.325], [0.578, 3.699, 7.23], [7.664, 8.65, 10.155], [4.936, 2.661, 10.761], [1.529, 7.248, 9.92], [2.216, 10.098, 10.087], [9.18, 1.547, 5.952], [5.29, 10.083, 9.988], [6.654, 5.392, 6.207], [6.611, 4.917, 19.384], [2.298, 9.915, 11.712], [1.204, 1.643, 8.703], [1.021, 0.232, 12.321], [8.116, 7.324, 12.359], [5.602, 1.541, 11.727], [9.115, 4.636, 11.903], [7.882, 5.614, 7.212], [3.874, 9.891, 6.236], [2.011, 6.292, 8.701], [0.178, 6.732, 12.186], [6.418, 6.287, 9.852], [5.508, 2.968, 6.069], [2.612, 5.794, 11.814], [10.183, 0.298, 5.602], [0.75, 9.684, 6.165], [4.953, 0.424, 5.534], [7.752, 7.187, 9.48], [9.308, 1.839, 7.55], [2.408, 4.4, 10.999], [10.167, 0.061, 10.064], [3.662, 3.457, 11.338], [0.666, 5.363, 5.093], [6.073, 1.426, 6.216], [3.725, 6.947, 6.399], [9.153, 5.271, 6.367], [5.13, 4.514, 8.207], [2.24, 4.824, 9.415], [10.003, 3.419, 11.265], [10.303, 4.247, 5.909], [4.221, 5.457, 5.941], [9.886, 3.352, 9.645], [1.001, 0.085, 9.126], [8.944, 9.882, 12.223], [6.318, 4.756, 9.292], [3.804, 10.355, 7.801], [9.571, 1.97, 11.864], [2.442, 7.147, 5.463], [4.506, 8.368, 6.162], [0.769, 9.697, 7.798], [0.193, 8.203, 5.699], [7.777, 8.837, 11.785], [6.369, 9.486, 12.285], [7.91, 7.113, 7.862], [4.909, 0.551, 8.75], [2.18, 8.383, 12.181], [7.689, 4.542, 8.433], [4.38, 1.927, 9.421], [3.37, 6.848, 7.995], [3.775, 10.339, 12.198], [9.072, 6.483, 10.11], [10.039, 0.43, 11.645], [0.901, 6.576, 26.468], [0.892, 2.574, 24.9], [0.901, 5.099, 25.084], [4.399, 1.322, 26.481], [0.926, 8.947, 21.29], [2.646, 10.25, 21.672], [2.65, 5.426, 26.9], [0.889, 2.358, 22.714], [0.872, 6.154, 21.192], [6.134, 9.008, 23.226], [6.148, 3.986, 25.374], [6.151, 0.174, 26.907], [0.897, 1.319, 26.48], [7.897, 10.353, 25.086], [6.132, 1.202, 23.002], [2.63, 3.749, 23.215], [2.662, 8.989, 23.254], [8.023, 3.237, 14.448], [6.124, 4.993, 21.515], [4.391, 2.348, 22.723], [7.899, 6.575, 26.471], [4.395, 7.823, 24.893], [0.899, 10.354, 25.079], [9.592, 4.997, 21.477], [2.648, 2.616, 26.855], [7.894, 2.576, 24.895], [2.639, 1.218, 23.064], [9.654, 10.246, 21.61], [6.151, 7.865, 26.848], [7.898, 1.324, 26.479], [4.4, 10.35, 25.092], [2.649, 3.984, 25.379], [9.675, 3.745, 23.206], [4.359, 0.91, 21.218], [0.899, 3.695, 21.219], [6.206, 1.823, 14.709], [6.148, 9.237, 25.376], [9.648, 9.24, 25.365], [6.144, 10.25, 21.58], [2.625, 4.993, 21.555], [5.793, 4.928, 15.947], [4.399, 6.57, 26.475], [2.642, 7.868, 26.846], [9.641, 2.62, 26.857], [7.894, 7.825, 24.886], [0.871, 7.542, 22.72], [2.628, 6.455, 22.995], [9.65, 5.43, 26.898], [4.398, 5.099, 25.085], [6.106, 3.73, 23.222], [9.649, 7.871, 26.836], [4.396, 7.566, 22.722], [4.395, 2.572, 24.895], [2.647, 9.236, 25.371], [8.95, 0.347, 15.245], [4.284, 6.481, 16.767], [5.438, 9.303, 15.617], [4.384, 8.961, 21.265], [7.875, 7.577, 22.745], [9.65, 0.176, 26.896], [6.149, 5.424, 26.899], [9.644, 8.991, 23.225], [4.374, 6.161, 21.217], [7.904, 2.315, 22.762], [2.644, 0.174, 26.899], [9.637, 6.457, 22.984], [7.898, 5.103, 25.083], [0.901, 7.825, 24.882], [6.146, 2.616, 26.85], [9.647, 3.988, 25.379], [7.883, 3.683, 21.364], [0.92, 0.898, 21.214], [2.406, 7.819, 18.593], [5.33, 1.908, 17.737], [6.177, 0.246, 19.11], [7.873, 8.954, 21.278], [3.187, 9.712, 15.243], [9.659, 9.409, 18.08], [5.048, 5.702, 16.372], [7.113, 2.534, 14.576], [4.835, 7.157, 13.471], [0.282, 5.692, 16.339], [9.889, 5.836, 15.611], [5.307, 6.14, 13.179], [9.671, 1.206, 23.032], [9.475, 9.817, 15.16], [4.313, 9.501, 15.421], [2.523, 6.707, 18.862], [1.08, 3.675, 11.567], [8.885, 4.98, 19.293], [7.919, 0.897, 21.249], [7.652, 6.358, 18.114], [9.649, 9.796, 19.126], [9.019, 5.967, 14.86], [5.787, 5.126, 12.892], [9.998, 8.787, 15.08], [7.72, 5.427, 18.933], [4.354, 3.697, 21.248], [1.864, 3.16, 17.727], [0.903, 2.514, 17.787], [2.632, 5.581, 19.155], [0.911, 2.965, 14.791], [6.114, 6.469, 23.016], [10.454, 1.85, 17.837], [2.82, 4.276, 14.669], [7.86, 6.179, 21.306], [1.868, 3.618, 14.736], [5.749, 1.091, 18.428]]}, "structure_after_r2SCAN": {"cell_angstrom": [10.5, 10.5, 32.0], "elements": "O Si O O O Si Si Si Si O O Si O O Si O O Si O O O Si O O O O O Si Si Si O O O O O Si O Si O Si O O O Si Si O O O Si Si O O Si O Si O O O O O O Si O O Si O O O O O O Si Hf O O Hf O Hf O Hf O O Hf O Hf O O O O O Hf Hf Hf O O Hf O O O Hf O Hf O Hf O O O O Hf Hf Hf Hf O Hf O O O Hf O O O O O Hf O Hf O O O O Hf O O O O Hf O O O O O Hf O O O O O O O O C C O O C C O C C C O O O O C O O O C O O C O O O O O O C C", "tags": "000101101000011110101101111000110100010111000001100111101000011001010111222211211122221111112221221122221111221112222112212122111112211121222211111111111111111111111111111111111111", "positions_angstrom": [[9.705, 2.914, 5.175], [5.353, 4.503, 6.586], [2.316, 9.972, 5.7], [6.151, 3.686, 10.468], [0.91, 6.389, 7.516], [9.212, 6.252, 11.709], [5.254, 10.444, 11.589], [0.956, 6.766, 5.916], [1.618, 7.035, 11.54], [6.154, 0.969, 7.781], [7.594, 1.298, 5.613], [10.492, 2.656, 8.325], [0.578, 3.699, 7.23], [7.655, 8.638, 10.161], [4.946, 2.654, 10.779], [1.523, 7.237, 9.926], [2.196, 10.086, 10.086], [9.18, 1.547, 5.952], [5.288, 10.084, 9.993], [6.654, 5.392, 6.207], [6.491, 5.212, 19.26], [2.284, 9.902, 11.705], [1.204, 1.643, 8.703], [0.995, 0.193, 12.324], [8.108, 7.305, 12.355], [5.602, 1.53, 11.751], [9.133, 4.629, 11.911], [7.882, 5.614, 7.212], [3.874, 9.891, 6.236], [2.011, 6.292, 8.701], [0.168, 6.742, 12.184], [6.418, 6.276, 9.854], [5.508, 2.968, 6.069], [2.593, 5.776, 11.833], [10.183, 0.298, 5.602], [0.75, 9.684, 6.165], [4.953, 0.424, 5.534], [7.747, 7.179, 9.477], [9.308, 1.839, 7.55], [2.414, 4.392, 10.998], [10.152, 0.066, 10.061], [3.678, 3.466, 11.351], [0.666, 5.363, 5.093], [6.073, 1.426, 6.216], [3.725, 6.947, 6.399], [9.153, 5.271, 6.367], [5.13, 4.514, 8.207], [2.25, 4.825, 9.417], [10.01, 3.405, 11.265], [10.303, 4.247, 5.909], [4.221, 5.457, 5.941], [9.88, 3.346, 9.646], [0.988, 0.086, 9.125], [8.916, 9.874, 12.22], [6.317, 4.747, 9.292], [3.804, 10.355, 7.801], [9.57, 1.962, 11.874], [2.442, 7.147, 5.463], [4.506, 8.368, 6.162], [0.769, 9.697, 7.798], [0.193, 8.203, 5.699], [7.756, 8.818, 11.789], [6.338, 9.452, 12.294], [7.91, 7.113, 7.862], [4.909, 0.551, 8.75], [2.193, 8.37, 12.183], [7.689, 4.542, 8.433], [4.385, 1.922, 9.439], [3.37, 6.848, 7.995], [3.751, 10.352, 12.188], [9.068, 6.471, 10.106], [10.019, 0.416, 11.646], [0.746, 6.854, 26.377], [0.738, 2.852, 24.809], [0.746, 5.377, 24.993], [4.244, 1.6, 26.39], [0.776, 9.233, 21.176], [2.494, 10.535, 21.575], [2.496, 5.703, 26.81], [0.74, 2.622, 22.646], [0.72, 6.449, 21.084], [5.976, 9.261, 23.124], [5.993, 4.263, 25.283], [5.996, 0.452, 26.816], [0.742, 1.597, 26.389], [7.742, 10.63, 24.995], [5.97, 1.463, 22.916], [2.487, 4.01, 23.111], [2.494, 9.255, 23.145], [8.456, 3.181, 14.971], [5.946, 5.296, 21.409], [4.239, 2.627, 22.636], [7.744, 6.853, 26.38], [4.24, 8.1, 24.802], [0.744, 10.632, 24.988], [9.482, 5.267, 21.469], [2.493, 2.894, 26.764], [7.739, 2.853, 24.804], [2.496, 1.483, 22.965], [9.51, 10.512, 21.492], [5.996, 8.143, 26.757], [7.743, 1.601, 26.388], [4.245, 10.628, 25.001], [2.494, 4.261, 25.288], [9.523, 3.998, 23.119], [4.214, 1.205, 21.099], [0.749, 3.975, 21.145], [6.721, 1.64, 15.004], [5.994, 9.515, 25.285], [9.493, 9.518, 25.274], [5.976, 10.508, 21.51], [2.482, 5.268, 21.473], [5.713, 4.683, 16.391], [4.244, 6.848, 26.385], [2.488, 8.146, 26.755], [9.486, 2.897, 26.766], [7.74, 8.103, 24.795], [0.731, 7.833, 22.642], [2.478, 6.718, 22.902], [9.495, 5.708, 26.807], [4.243, 5.377, 24.994], [5.976, 4.004, 23.085], [9.494, 8.148, 26.745], [4.233, 7.844, 22.644], [4.24, 2.849, 24.804], [2.492, 9.514, 25.28], [9.565, 0.29, 15.237], [4.62, 6.561, 17.179], [7.123, 8.934, 15.479], [4.219, 9.247, 21.183], [7.735, 7.843, 22.669], [9.495, 0.453, 26.805], [5.994, 5.701, 26.808], [9.498, 9.254, 23.106], [4.213, 6.464, 21.09], [7.745, 2.55, 22.689], [2.489, 0.451, 26.808], [9.506, 6.722, 22.931], [7.743, 5.38, 24.992], [0.746, 8.102, 24.791], [5.991, 2.894, 26.759], [9.492, 4.265, 25.289], [7.739, 3.952, 21.276], [0.772, 1.188, 21.109], [1.745, 7.604, 18.158], [4.758, 1.778, 17.877], [5.914, 0.149, 19.062], [7.716, 9.226, 21.186], [4.919, 9.574, 15.1], [9.34, 9.443, 18.034], [5.172, 5.619, 16.8], [7.587, 2.415, 14.984], [5.463, 6.76, 14.091], [-0.056, 5.492, 16.354], [9.561, 5.777, 15.657], [5.773, 5.722, 13.676], [9.515, 1.465, 22.922], [9.98, 9.708, 15.16], [6.02, 9.251, 15.281], [2.064, 6.6, 18.604], [1.09, 3.646, 11.547], [8.739, 4.915, 19.326], [7.748, 1.169, 21.126], [7.895, 6.299, 17.935], [9.4, 9.887, 19.063], [8.699, 6.054, 14.937], [6.076, 4.688, 13.253], [10.406, 8.631, 15.086], [7.666, 5.484, 18.852], [4.206, 3.995, 21.152], [1.532, 3.016, 17.926], [0.467, 2.612, 18.144], [2.4, 5.575, 19.04], [1.124, 3.069, 14.732], [5.962, 6.733, 22.898], [9.91, 2.185, 18.34], [2.853, 4.583, 15.008], [7.751, 6.454, 21.197], [1.988, 3.825, 14.875], [5.321, 0.98, 18.482]]}, "run_times": ["melt and quench of 2 cells with the learned potential PET-MAD, 64 runs (180 atoms): 2,877 to 6,051 s each on 4 vCPUs (AMD EPYC, Intel Xeon).", "r²SCAN relaxation, 117 runs (180 atoms): 285 to 1,718 s each on 16 vCPUs (AMD EPYC, Intel Xeon).", "HSE06 single point, 3 runs (180 atoms): 545 to 676 s each on 16 vCPUs (AMD EPYC).", "r²SCAN relaxation, 4 runs (180 atoms): 902 to 1,943 s each on 16 vCPUs (AMD EPYC, Intel Xeon)."]}